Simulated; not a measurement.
{"formula": "LiCr5Te8", "space_group": "F-43m", "property": "electric field gradients and quadrupole couplings", "method": {"name": "r²SCAN+rVV10", "program": "dft", "known_error": "In our tests on 74 crystals, none a known magnet or with a U, 83 quadrupole couplings lay typically 10% from the measured ones, but small ones can be far off, and in four salts with nearly degenerate d orbitals Fe's Mössbauer splittings were mostly 1.6 to 3 times too large."}, "notes": ["The gradients are for atoms at rest. Vzz is the tensor's principal value of largest size. A coupling is the size of eQVzz/h, for the isotope's tabulated quadrupole moment Q (Stone, IAEA, INDC(NDS)-0833, 2021). A site's number counts its element's sites in the structure's order.", "Spin–orbit coupling is left out, which can move the gradients at and beside Te. In our tests it moved some heavy elements' by next to nothing, and Bi's in Bi₂Se₃ by over half.", "The gradients are those of the magnetic state, whose order, uneven filling of the orbitals or slight distortion can give a site a gradient or an asymmetry that the structure's symmetry forbids. Where it makes a site's atoms differ, the largest is given. An NQR line leaves out the hyperfine field of that order, which would split it.", "The remaining notes are on the crystal's structure and ground state.", "r²SCAN+rVV10 can give a metal moments that are too large, or that the real one lacks, and can choose the wrong order.", "r²SCAN's large moments on Cr made several metals' volumes over 5% too large in our tests."], "caution": "Some of these results are doubtful; see the notes after them.", "values": {"sites": {"Li": {"Vzz_1e21_V_per_m2": 0.0}, "Cr1": {"Vzz_1e21_V_per_m2": 0.0}, "Cr2": {"Vzz_1e21_V_per_m2": -0.24, "asymmetry": 0.0, "Vzz_axis": "along ⟨111⟩", "isotope": "53Cr", "quadrupole_coupling_size_MHz": 0.879, "highest_NQR_line_MHz": 0.44}, "Te1": {"Vzz_1e21_V_per_m2": -1.08, "asymmetry": 0.0}, "Te2": {"Vzz_1e21_V_per_m2": -7.86, "asymmetry": 0.0}}}, "structure": {"cell": {"a": 11.381}, "sites": [["Li", "4a", 0, 0, 0], ["Cr", "4c", 0.25, 0.25, 0.25], ["Cr", "16e", 0.6273, 0.6273, 0.6273], ["Te", "16e", 0.3838, 0.3838, 0.3838], ["Te", "16e", 0.865, 0.865, 0.865]], "relaxed_in": "r²SCAN+rVV10", "starting_structure": "a calculated one from the Alexandria database"}, "ground_state": {"method": "r²SCAN+rVV10", "program": "dft", "energy_above_hull_meV_per_atom": 46, "magnetic_order": "ferromagnetic"}, "notes_on_the_results": {"notes": ["By Löwdin's projections, Cr2's d orbitals hold 4.86 electrons, and dxy + dx²−y² − (dxz + dyz)/2 − dz² is −0.02, with z along the axis of Vzz. These counts move charge from anions to cations, so they compare only between sites with like neighbours, and to about 0.03 electron. A positive imbalance makes Vzz more positive, but uneven p orbitals, which aren't counted, often outweigh it.", "At Te1 and Te2, a coarser mesh of k-points may change the gradient by up to a quarter, or by 0.04 × 10²¹ V/m² where it is small.", "The remaining notes are on the crystal's structure and ground state.", "Learned potentials relaxed some other structures of this formula and put them higher, and DFT didn't calculate them, so one may still be lower.", "The Cr ions lie on a symmetry axis and, by a rough count from the net moment, may have their d level partly filled, and no run started from a Jahn–Teller distortion that alternates from ion to ion. So r²SCAN+rVV10 could have missed a gap that needs such a distortion, or an order of the orbitals or charges."]}, "run_times": {"this_property": ["r²SCAN+rVV10 single point with electric field gradients, 2 runs (14 atoms, spin-polarised): 50 s (6×6×6 k-mesh) and 76 s (8×8×8 k-mesh) on 16 vCPUs (Intel Xeon).", "r²SCAN+rVV10 single point (14 atoms, 6×6×6 k-mesh, spin-polarised): 53 s on 16 vCPUs (Intel Xeon).", "Together these used 48 vCPU-minutes."]}}